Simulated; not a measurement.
{"formula": "LaAgZnAs2", "space_group": "P3m1", "property": "relaxed structure and formation energy", "method": {"name": "r²SCAN", "program": "dft", "known_error": "On compounds other than oxides and halides in our tests, it missed measured formation enthalpies by 0.06 eV per atom and volumes by 1.6% on average. Its competing phases and elements may have used any of our builds. Put on one zero, their energies agreed within 0.13 meV per atom in nine of ten, but about one magnetic run in fifty ended in another state."}, "notes": ["A learned potential took the relaxation's first steps, and DFT finished it. No distortion of lower symmetry was looked for, except any that an order of spins or orbitals brings, so the crystal may be unstable against one.", "The hull is built from a list of measured and predicted phases of these elements, in the same method. Most of those were relaxed by a learned potential and then loosely by DFT, which in a few left the potential's cell as it was.", "In our tests the cohesive energies of 22 transition metals missed by 0.4 eV per atom on average, and a compound carries its elements' errors in proportion.", "A label such as As1 counts that element's sites, in the structure's order.", "Our list of phases has no other structure of this formula, so none was compared.", "The relaxed crystal is itself among the listed phases, one from the Materials Project."], "caution": "Some of these results are doubtful; see the notes after them.", "values": {"formation_energy_eV_per_atom": -0.815, "energy_above_hull_meV_per_atom": 23, "cohesive_energy_eV_per_atom": 3.62, "band_gap_eV": 0.56, "gap_is_direct": true, "least_direct_gap_eV": 0.56, "density_g_per_cm3": 6.72, "volume_Å3_per_atom": 22.82, "magnetic_order": "none", "dimensions_of_bonding": 3, "is_polar": true, "nearest_neighbours_Å": {"Zn–As": 2.58, "Ag–As": 2.62, "La–As": 3.02}, "neighbours": {"La": "6 As (3 at 3.02 and 3 at 3.11 Å) and 3 Ag at 3.51 Å [LaAs₆ octahedron]", "Ag": "4 As (3 at 2.62 and 1 at 2.70 Å), 3 Zn at 3.08 Å and 3 La at 3.51 Å [AgAs₄ tetrahedron]", "Zn": "4 As (1 at 2.58 and 3 at 2.66 Å) and 3 Ag at 3.08 Å [ZnAs₄ tetrahedron]", "As1": "3 Zn at 2.66 Å, 1 Ag at 2.70 Å and 3 La at 3.11 Å", "As2": "1 Zn at 2.58 Å, 3 Ag at 2.62 Å and 3 La at 3.02 Å"}, "shortest_distances_of_other_pairs_Å": {"La–Zn": 3.72}, "lowest_mixture_of_other_formulas": [{"formula": "LaZn3As3", "space_group": "R-3", "share_of_atoms": 0.467, "formation_energy_eV_per_atom": -0.723, "structure_is_by_analogy": true}, {"formula": "LaAgAs2", "space_group": "Pbcm", "share_of_atoms": 0.267, "formation_energy_eV_per_atom": -0.96, "structure_is_from": "the Materials Project"}, {"formula": "LaAs", "space_group": "Fm-3m", "share_of_atoms": 0.133, "formation_energy_eV_per_atom": -1.838, "structure_is_from": "the Materials Project"}, {"formula": "Ag", "share_of_atoms": 0.133}], "energy_above_that_mixture_meV_per_atom": 23}, "structure": {"cell": {"a": 4.334, "c": 7.013}, "sites": [["La", "1a", 0, 0, 0], ["Ag", "1b", "1/3", "2/3", 0.3516], ["Zn", "1c", "2/3", "1/3", 0.6082], ["As", "1b", "1/3", "2/3", 0.7359], ["As", "1c", "2/3", "1/3", 0.2401]], "relaxed_in": "r²SCAN", "before_relaxation": {"source": "a calculated one from the Materials Project", "space_group": "P3m1", "cell": {"a": 4.376, "c": 7.029}, "sites": [["La", "1a", 0, 0, 0], ["Ag", "1b", "1/3", "2/3", 0.3483], ["Zn", "1c", "2/3", "1/3", 0.6108], ["As", "1b", "1/3", "2/3", 0.7364], ["As", "1c", "2/3", "1/3", 0.2358]]}}, "notes_on_the_results": {"notes": ["With a gap as narrow as this crystal's, r²SCAN can put the wrong valley lowest, as it does in Ge.", "Through its 6 As, La shares edges with 6 La, 3 Ag and 3 Zn, and corners with 6 Ag and 6 Zn. Through its 4 As, Ag shares edges with 3 La and 3 Zn, and corners with 6 La and 6 Ag (Ag–As–Ag 112°). Through its 4 As, Zn shares edges with 3 La and 3 Ag, and corners with 6 La and 6 Zn (Zn–As–Zn 109°).", "The formation energy is relative to double hcp La, fcc Ag, hcp Zn and black As (not its usual form).", "The LaZn₃As₃ in the mixture lies 3 meV per atom below a measured form, which is in space group Pnma (COD 4326722).", "No moments survive from a start with parallel spins.", "The band gap is direct, at Γ.", "At its size, the gap in r²SCAN is typically 20 to 40% too narrow, by our tests, and can be under half the real one."]}, "run_times": {"relaxation_and_ground_state": ["The learned potential PET-MAD, first guess at the structure, which DFT may not use (5 atoms): 12 s on 4 vCPUs (Intel Xeon).", "r²SCAN single point, 3 runs (5 atoms): from 11 s (450 k-points) to 17 s (108 k-points, spin-polarised) on 4 vCPUs (AMD EPYC), summing to 44 s.", "r²SCAN relaxation (5 atoms, 240 k-points, 5 steps): 19 s on 4 vCPUs (AMD EPYC).", "r²SCAN single point with band energies, 2 runs (5 atoms, 240 k-points): 8 s (bands at 3 k-points) and 19 s (bands at 141 k-points) on 4 vCPUs (AMD EPYC).", "Together these used 6.8 vCPU-minutes."]}}